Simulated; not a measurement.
{"formula": "TlAgHgF6", "space_group": "P4_2nm", "property": "relaxed structure and formation energy", "method": {"name": "r²SCAN", "program": "our DFT code", "known_error": "On oxides and halides in our tests, it missed measured formation enthalpies by 0.07 eV per atom and volumes by 1% on average. Its competing phases and elements may have used any of our builds. Put on one zero, their energies agreed within 0.13 meV per atom in nine of ten, but about one magnetic run in fifty ended in another state."}, "notes": ["A learned potential took the relaxation's first steps, and DFT finished it. No distortion of lower symmetry was looked for, except any that an order of spins or orbitals brings, so the crystal may be unstable against one.", "The values with spin–orbit coupling rest on a further run, with no atom moved. All the others leave it out. In our tests on six compounds, our DFT code and VASP differed by 0.01 eV per atom on average in the coupling's effect on the formation energy.", "The hull is built from a list of measured and predicted phases of these elements, in the same method. Most of those were relaxed by a learned potential and then loosely by DFT, which in a few left the potential's cell as it was.", "In our tests the cohesive energies of 22 transition metals missed by 0.4 eV per atom on average, and a compound carries its elements' errors in proportion.", "Without spin–orbit coupling, which lowers free atoms of Tl, Pb, Bi and Po, the cohesive energy is too high.", "A label such as F1 counts that element's sites, in the structure's order.", "The formation energy is relative to hcp Tl, fcc Ag, solid Hg and F₂ molecules.", "Our list of phases has no other structure of this formula, so none was compared.", "r²SCAN puts Cu's and Ag's filled d levels too high, so such a compound's gap is typically 1 to 2 eV too narrow, and can close."], "caution": "Some of these results are doubtful; see the notes after them.", "structure": {"cell": {"a": 5.234, "c": 10.916}, "sites": [["Tl", "2a", 0, 0, 0], ["Ag", "2a", 0, 0, 0.3339], ["Hg", "2a", 0, 0, 0.6684], ["F", "4c", 0.1846, 0.1846, 0.8427], ["F", "4c", 0.1956, 0.1956, 0.1512], ["F", "4c", 0.2079, 0.2079, 0.5078]], "relaxed_in": "r²SCAN", "before_relaxation": {"source": "a calculated one from the Alexandria database", "space_group": "P4_2nm", "cell": {"a": 5.317, "c": 11.094}, "sites": [["Tl", "2a", 0, 0, 0], ["Ag", "2a", 0, 0, 0.3343], ["Hg", "2a", 0, 0, 0.6681], ["F", "4c", 0.1863, 0.1863, 0.8425], ["F", "4c", 0.1951, 0.1951, 0.1521], ["F", "4c", 0.2079, 0.2079, 0.5067]]}}, "values": {"formation_energy_eV_per_atom": -1.661, "energy_above_hull_meV_per_atom": 41, "cohesive_energy_eV_per_atom": 2.85, "band_gap_eV": 0.0, "states_at_fermi_level_per_eV_per_atom": 0.08, "unenhanced_sommerfeld_coefficient_mJ_per_K2_per_mol_of_atoms": 0.18, "density_g_per_cm3": 6.96, "volume_Å3_per_atom": 16.61, "magnetic_order": "none", "formation_energy_with_spin_orbit_eV_per_atom": -1.638, "band_gap_with_spin_orbit_eV": 0.0, "states_at_fermi_level_with_spin_orbit_per_eV_per_atom": 0.11, "dimensions_of_bonding": 3, "is_polar": true, "nearest_neighbours_Å": {"Tl–F": 2.16, "Hg–F": 2.26, "Ag–F": 2.34}, "neighbours": {"Tl": "6 F (2 at 2.16, 2 at 2.19 and 2 at 2.20 Å) [TlF₆ octahedron, angles 77 to 100°]", "Ag": "6 F (2 at 2.34, 2 at 2.44 and 2 at 2.46 Å) [AgF₆ octahedron, angles 72 to 105°]", "Hg": "6 F (2 at 2.26, 2 at 2.33 and 2 at 2.34 Å) [HgF₆ octahedron, angles 71 to 103°]", "F1": "1 Tl at 2.19 Å, 1 Ag at 2.34 Å and 1 Hg at 2.34 Å", "F2": "1 Tl at 2.20 Å, 1 Hg at 2.26 Å and 1 Ag at 2.46 Å", "F3": "1 Tl at 2.16 Å, 1 Hg at 2.33 Å and 1 Ag at 2.44 Å"}, "shortest_distances_of_other_pairs_Å": {"Tl–Hg": 3.62, "Tl–Ag": 3.64, "Ag–Hg": 3.65}, "lowest_mixture_of_other_formulas": [{"formula": "TlAg2F5", "space_group": "Pnma", "share_of_atoms": 0.444, "formation_energy_eV_per_atom": -1.617, "structure_is_from": "Alexandria"}, {"formula": "HgF2", "space_group": "Fm-3m", "share_of_atoms": 0.333, "formation_energy_eV_per_atom": -1.614, "structure_is_from": "the Materials Project"}, {"formula": "TlF3", "space_group": "Pnma", "share_of_atoms": 0.222, "formation_energy_eV_per_atom": -2.006, "structure_is_from": "the Materials Project"}], "energy_above_that_mixture_meV_per_atom": 41}, "notes_on_the_results": {"notes": ["The states at the Fermi level are averaged over about 0.1 eV. Its bands overlap so little that this average may be what gives it most of them, so they and the Sommerfeld coefficient are only rough.", "Through its 6 F, Tl shares edges with 1 Ag and 1 Hg, and corners with 4 Ag and 4 Hg. Through its 6 F, Ag shares edges with 1 Tl and 1 Hg, and corners with 4 Tl and 4 Hg. Through its 6 F, Hg shares edges with 1 Tl and 1 Ag, and corners with 4 Tl and 4 Ag.", "The relaxed crystal is itself among the listed phases, one from Alexandria.", "No lower state came from starting with parallel spins.", "It has no gap, as the valence and conduction bands overlap, by at least 0.05 eV.", "With spin–orbit coupling it has no gap, as the valence and conduction bands overlap by at least 0.05 eV. Without it there is none, as they overlap by at least 0.05 eV. The two overlaps come from different k-points, so a change in them needn't all be the coupling's."]}, "run_times": {"relaxation_and_ground_state": ["The learned potential PET-MAD, first guess at the structure, which DFT may not use (18 atoms): 7 s on 4 vCPUs (AMD EPYC).", "Our DFT code, r²SCAN single point, 5 runs (18 atoms): from 14 s (64 k-points, light settings) to 45 s (294 k-points) on 4 vCPUs (Intel Xeon), summing to 2.3 min.", "Our DFT code, r²SCAN relaxation (18 atoms, 128 k-points, 6 steps): 13 s on 16 vCPUs (Intel Xeon).", "Our DFT code, r²SCAN single point with band energies, 2 runs (18 atoms, 144 k-points): 16 s (bands at 91 k-points) and 63 s (bands at 271 k-points) on 16 vCPUs.", "Our DFT code, r²SCAN single point with band energies (18 atoms, 144 k-points, bands at 22 k-points): 31 s on 4 vCPUs (Intel Xeon).", "Our DFT code, r²SCAN single point with density of states (18 atoms, 64 k-points, 512-point k-mesh for the density of states): 15 s on 16 vCPUs (Intel Xeon).", "Our DFT code, r²SCAN+SOC single point with density of states (18 atoms, 64 k-points, 512-point k-mesh for the density of states): 45 s on 16 vCPUs (Intel Xeon).", "Our DFT code, r²SCAN+SOC single point with band energies (18 atoms, 64 k-points, bands at 12 k-points): 19 s on 16 vCPUs (Intel Xeon).", "Together these used 57 vCPU-minutes."]}}